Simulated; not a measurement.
{"material": "amorphous Al₀.₅Ta₀.₅O₁.₄₅N₀.₃₆ on 4H-SiC", "family": "amorphous insulators on GaN and silicon carbide", "design": {"channel": "4H-SiC", "host": "Ta", "guest": "Al", "share": 0.5, "nitrogen": 0.2}, "what": "one periodic stack of amorphous Al₀.₅Ta₀.₅O₁.₄₅N₀.₃₆ and 4H-SiC(0001), with two interfaces", "formula": "Al19Ta19C120H24N16O64Si120", "method": "Quenched from the melt with the learned potential PET-MAD, and partly relaxed in r²SCAN with the channel's inner planes held. The barriers use this stack's line-up, HSE06 edges for the channel, and dielectric-dependent PBE0 edges for the vibrating glass. The channel is two mirrored halves, whose backs are capped with hydrogen and face each other across a gap.", "check_against_measurements": {"summary": "Barriers for holes were compared with 18 photoemission values from three groups, mostly of simple oxides on GaN. A change of insulator within one group's values was 0.63 eV off, against 1.03 eV for predicting no change, but among the metal oxides alone it was hardly better than predicting no change. Barriers for electrons failed the same check (1.6 eV off, no better than no change), and oxynitrides, the interface's own dipole and the other properties are unchecked.", "properties": {"barrier for holes": {"bar": "missed, with an error in a change of 0.63 eV, where 0.5 was allowed and predicting no change gives 1.03", "least_change_taken_as_resolved": "0.65 eV"}}, "failed": {"barrier for electrons": "an error in a change of 1.63 eV, against a bar of 0.50 and 1.60 for predicting no change"}}, "known_limit": "Against 12 measured cases on GaN and SiC, ten of this method's conduction edges were within about 0.8 eV, as often high as low. MgO's was about 3 eV too low, and that of an oxide of Al and Ti 1.5 eV too high. So a change in the barrier for electrons between insulators was no better than predicting none.", "caveats": ["By our own rule, a cell is partly crystallised if its cations' strongest Bragg peak is over half a perfect crystal's. Glassy ones have 0.15 to 0.4 of it, and some lie between.", "The hybrid's gaps of these glasses can miss those of real films by about 2 eV either way. Silica's is 9.9 eV against a measured 8.9 (Afanas'ev and Stesmans, 2000), and MgO's barriers on GaN are 2.3 eV for holes and 0.1 for electrons, against a measured 1.2 and 2.8 (Supardan and colleagues, 2019)."], "against_photoemission": "This very pair wasn't compared. In the check's Al₂O₃ on 4H-SiC, the insulator's conduction edge over the channel's valence edge is 0.82 eV below one group's measured value, and the barrier for holes is 0.71 eV above one group's measured value. In the check's Al₂Hf₂O₇ on 4H-SiC, the insulator's conduction edge over the channel's valence edge is 0.24 eV below one group's measured value, and the barrier for holes is 1.01 eV above one group's measured value. Nitrogen moves the valence edge, and this design may miss by another amount.", "quench_ps": 14.1, "partly_crystallised": false, "strongest_bragg_peak_of_the_cations": 0.364, "barriers_ev": {"electrons": -0.154, "holes": 1.782}, "r2scan_gap_at_one_k_point_ev": 1.169, "largest_force_left_ev_angstrom": 0.101, "structure_from_learned_potential": {"lattice_angstrom": [[9.228, 5.328, 0.0], [-9.228, 5.328, 0.0], [0.0, 0.0, 45.073]], "sites_fractional": [["Si", 0.9984, 0.4959, 0.6072], ["Si", 0.1631, 0.8295, 0.6074], ["Si", 0.0002, 0.0013, 0.6066], ["Si", 0.1634, 0.335, 0.6082], ["Si", 0.3296, 0.6693, 0.6107], ["Si", 0.3325, 0.1643, 0.6082], ["Si", 0.505, 0.5032, 0.6094], ["Si", 0.6679, 0.8338, 0.6086], ["Si", 0.501, 0.0044, 0.609], ["Si", 0.6699, 0.3324, 0.6081], ["Si", 0.8346, 0.6684, 0.6072], ["Si", 0.8321, 0.1658, 0.6057], ["C", 0.1649, 0.6652, 0.594], ["C", 0.3311, 0.9973, 0.5945], ["C", 0.1679, 0.1689, 0.5947], ["C", 0.3352, 0.5029, 0.5965], ["C", 0.4993, 0.8342, 0.596], ["C", 0.5, 0.3332, 0.5955], ["C", 0.6677, 0.6678, 0.594], ["C", 0.8332, 0.9995, 0.5935], ["C", 0.6662, 0.1658, 0.5928], ["C", 0.8339, 0.5016, 0.5941], ["C", 0.0007, 0.8345, 0.5935], ["C", 0.9984, 0.3316, 0.5926], ["Si", 0.1666, 0.6665, 0.5522], ["Si", 0.333, 0.9994, 0.5523], ["Si", 0.1671, 0.1673, 0.5523], ["Si", 0.334, 0.5011, 0.5532], ["Si", 0.4997, 0.8334, 0.5531], ["Si", 0.4998, 0.3334, 0.5528], ["Si", 0.6665, 0.6667, 0.5522], ["Si", 0.8329, 0.9996, 0.5518], ["Si", 0.6664, 0.1663, 0.5517], ["Si", 0.8334, 0.5002, 0.5522], ["Si", 0.0002, 0.8333, 0.5517], ["Si", 0.9996, 0.333, 0.5515], ["C", 0.1667, 0.5, 0.5383], ["C", 0.3333, 0.8333, 0.5383], ["C", 0.1667, 1.0, 0.5383], ["C", 0.3333, 0.3333, 0.5383], ["C", 0.5, 0.6667, 0.5383], ["C", 0.5, 0.1667, 0.5383], ["C", 0.6667, 0.5, 0.5383], ["C", 0.8333, 0.8333, 0.5383], ["C", 0.6667, 1.0, 0.5383], ["C", 0.8333, 0.3333, 0.5383], ["C", 0.0, 0.6667, 0.5383], ["C", 0.0, 0.1667, 0.5383], ["Si", 0.1667, 0.5, 0.4963], ["Si", 0.3333, 0.8333, 0.4963], ["Si", 0.1667, 1.0, 0.4963], ["Si", 0.3333, 0.3333, 0.4963], ["Si", 0.5, 0.6667, 0.4963], ["Si", 0.5, 0.1667, 0.4963], ["Si", 0.6667, 0.5, 0.4963], ["Si", 0.8333, 0.8333, 0.4963], ["Si", 0.6667, 1.0, 0.4963], ["Si", 0.8333, 0.3333, 0.4963], ["Si", 0.0, 0.6667, 0.4963], ["Si", 0.0, 0.1667, 0.4963], ["C", 0.1667, 0.6667, 0.4823], ["C", 0.3333, 0.0, 0.4823], ["C", 0.1667, 0.1667, 0.4823], ["C", 0.3333, 0.5, 0.4823], ["C", 0.5, 0.8333, 0.4823], ["C", 0.5, 0.3333, 0.4823], ["C", 0.6667, 0.6667, 0.4823], ["C", 0.8333, 0.0, 0.4823], ["C", 0.6667, 0.1667, 0.4823], ["C", 0.8333, 0.5, 0.4823], ["C", 0.0, 0.8333, 0.4823], ["C", 0.0, 0.3333, 0.4823], ["Si", 0.1667, 0.6667, 0.4404], ["Si", 0.3333, 0.0, 0.4404], ["Si", 0.1667, 0.1667, 0.4404], ["Si", 0.3333, 0.5, 0.4404], ["Si", 0.5, 0.8333, 0.4404], ["Si", 0.5, 0.3333, 0.4404], ["Si", 0.6667, 0.6667, 0.4404], ["Si", 0.8333, 0.0, 0.4404], ["Si", 0.6667, 0.1667, 0.4404], ["Si", 0.8333, 0.5, 0.4404], ["Si", 0.0, 0.8333, 0.4404], ["Si", 0.0, 0.3333, 0.4404], ["C", 1.0, 0.5, 0.4266], ["C", 0.1667, 0.8333, 0.4266], ["C", 0.0, 0.0, 0.4266], ["C", 0.1667, 0.3333, 0.4266], ["C", 0.3333, 0.6667, 0.4266], ["C", 0.3333, 0.1667, 0.4266], ["C", 0.5, 0.5, 0.4266], ["C", 0.6667, 0.8333, 0.4266], ["C", 0.5, 1.0, 0.4266], ["C", 0.6667, 0.3333, 0.4266], ["C", 0.8333, 0.6667, 0.4266], ["C", 0.8333, 0.1667, 0.4266], ["Si", 1.0, 0.5, 0.3846], ["Si", 0.1667, 0.8333, 0.3846], ["Si", 0.0, 0.0, 0.3846], ["Si", 0.1667, 0.3333, 0.3846], ["Si", 0.3333, 0.6667, 0.3846], ["Si", 0.3333, 0.1667, 0.3846], ["Si", 0.5, 0.5, 0.3846], ["Si", 0.6667, 0.8333, 0.3846], ["Si", 0.5, 1.0, 0.3846], ["Si", 0.6667, 0.3333, 0.3846], ["Si", 0.8333, 0.6667, 0.3846], ["Si", 0.8333, 0.1667, 0.3846], ["C", 0.1667, 0.6667, 0.3706], ["C", 0.3333, 0.0, 0.3706], ["C", 0.1667, 0.1667, 0.3706], ["C", 0.3333, 0.5, 0.3706], ["C", 0.5, 0.8333, 0.3706], ["C", 0.5, 0.3333, 0.3706], ["C", 0.6667, 0.6667, 0.3706], ["C", 0.8333, 0.0, 0.3706], ["C", 0.6667, 0.1667, 0.3706], ["C", 0.8333, 0.5, 0.3706], ["C", 0.0, 0.8333, 0.3706], ["C", 0.0, 0.3333, 0.3706], ["H", 0.1667, 0.6667, 0.3468], ["H", 0.3333, 0.0, 0.3468], ["H", 0.1667, 0.1667, 0.3468], ["H", 0.3333, 0.5, 0.3468], ["H", 0.5, 0.8333, 0.3468], ["H", 0.5, 0.3333, 0.3468], ["H", 0.6667, 0.6667, 0.3468], ["H", 0.8333, 0.0, 0.3468], ["H", 0.6667, 0.1667, 0.3468], ["H", 0.8333, 0.5, 0.3468], ["H", 0.0, 0.8333, 0.3468], ["H", 0.0, 0.3333, 0.3468], ["Si", 0.0038, 0.5056, 0.9987], ["Si", 0.165, 0.8316, 0.9997], ["Si", 0.0059, 0.0038, 0.9994], ["Si", 0.1598, 0.331, 0.9966], ["Si", 0.3346, 0.6713, 0.9995], ["Si", 0.3366, 0.1677, 0.996], ["Si", 0.5002, 0.5008, 0.9992], ["Si", 0.664, 0.8328, 0.0001], ["Si", 0.5025, 0.0035, 0.9997], ["Si", 0.6668, 0.3357, 0.9991], ["Si", 0.8295, 0.6692, 0.001], ["Si", 0.8349, 0.1728, 0.0008], ["C", 0.1691, 0.6704, 0.0143], ["C", 0.3335, 0.0012, 0.012], ["C", 0.1715, 0.1697, 0.0126], ["C", 0.3317, 0.501, 0.0117], ["C", 0.5008, 0.8369, 0.0141], ["C", 0.4991, 0.3335, 0.0129], ["C", 0.6628, 0.6674, 0.0149], ["C", 0.8349, 0.0016, 0.0122], ["C", 0.6661, 0.169, 0.0142], ["C", 0.833, 0.5021, 0.0132], ["C", 0.001, 0.8352, 0.0142], ["C", 0.0003, 0.3366, 0.0143], ["Si", 0.167, 0.6671, 0.0558], ["Si", 0.3331, 0.0006, 0.055], ["Si", 0.1682, 0.1676, 0.0548], ["Si", 0.3325, 0.4997, 0.0547], ["Si", 0.4999, 0.8339, 0.0559], ["Si", 0.4992, 0.333, 0.0551], ["Si", 0.6656, 0.6664, 0.0561], ["Si", 0.8341, 0.0003, 0.0553], ["Si", 0.6666, 0.1674, 0.0559], ["Si", 0.8332, 0.4999, 0.0553], ["Si", 0.0007, 0.8339, 0.0558], ["Si", 0.0006, 0.3342, 0.0555], ["C", 0.1667, 0.5, 0.0697], ["C", 0.3333, 0.8333, 0.0697], ["C", 0.1667, 1.0, 0.0697], ["C", 0.3333, 0.3333, 0.0697], ["C", 0.5, 0.6667, 0.0697], ["C", 0.5, 0.1667, 0.0697], ["C", 0.6667, 0.5, 0.0697], ["C", 0.8333, 0.8333, 0.0697], ["C", 0.6667, 1.0, 0.0697], ["C", 0.8333, 0.3333, 0.0697], ["C", 0.0, 0.6667, 0.0697], ["C", 0.0, 0.1667, 0.0697], ["Si", 0.1667, 0.5, 0.1117], ["Si", 0.3333, 0.8333, 0.1117], ["Si", 0.1667, 1.0, 0.1117], ["Si", 0.3333, 0.3333, 0.1117], ["Si", 0.5, 0.6667, 0.1117], ["Si", 0.5, 0.1667, 0.1117], ["Si", 0.6667, 0.5, 0.1117], ["Si", 0.8333, 0.8333, 0.1117], ["Si", 0.6667, 1.0, 0.1117], ["Si", 0.8333, 0.3333, 0.1117], ["Si", 0.0, 0.6667, 0.1117], ["Si", 0.0, 0.1667, 0.1117], ["C", 0.1667, 0.6667, 0.1257], ["C", 0.3333, 0.0, 0.1257], ["C", 0.1667, 0.1667, 0.1257], ["C", 0.3333, 0.5, 0.1257], ["C", 0.5, 0.8333, 0.1257], ["C", 0.5, 0.3333, 0.1257], ["C", 0.6667, 0.6667, 0.1257], ["C", 0.8333, 0.0, 0.1257], ["C", 0.6667, 0.1667, 0.1257], ["C", 0.8333, 0.5, 0.1257], ["C", 0.0, 0.8333, 0.1257], ["C", 0.0, 0.3333, 0.1257], ["Si", 0.1667, 0.6667, 0.1676], ["Si", 0.3333, 0.0, 0.1676], ["Si", 0.1667, 0.1667, 0.1676], ["Si", 0.3333, 0.5, 0.1676], ["Si", 0.5, 0.8333, 0.1676], ["Si", 0.5, 0.3333, 0.1676], ["Si", 0.6667, 0.6667, 0.1676], ["Si", 0.8333, 0.0, 0.1676], ["Si", 0.6667, 0.1667, 0.1676], ["Si", 0.8333, 0.5, 0.1676], ["Si", 0.0, 0.8333, 0.1676], ["Si", 0.0, 0.3333, 0.1676], ["C", 1.0, 0.5, 0.1814], ["C", 0.1667, 0.8333, 0.1814], ["C", 0.0, 0.0, 0.1814], ["C", 0.1667, 0.3333, 0.1814], ["C", 0.3333, 0.6667, 0.1814], ["C", 0.3333, 0.1667, 0.1814], ["C", 0.5, 0.5, 0.1814], ["C", 0.6667, 0.8333, 0.1814], ["C", 0.5, 1.0, 0.1814], ["C", 0.6667, 0.3333, 0.1814], ["C", 0.8333, 0.6667, 0.1814], ["C", 0.8333, 0.1667, 0.1814], ["Si", 1.0, 0.5, 0.2234], ["Si", 0.1667, 0.8333, 0.2234], ["Si", 0.0, 0.0, 0.2234], ["Si", 0.1667, 0.3333, 0.2234], ["Si", 0.3333, 0.6667, 0.2234], ["Si", 0.3333, 0.1667, 0.2234], ["Si", 0.5, 0.5, 0.2234], ["Si", 0.6667, 0.8333, 0.2234], ["Si", 0.5, 1.0, 0.2234], ["Si", 0.6667, 0.3333, 0.2234], ["Si", 0.8333, 0.6667, 0.2234], ["Si", 0.8333, 0.1667, 0.2234], ["C", 0.1667, 0.6667, 0.2374], ["C", 0.3333, 0.0, 0.2374], ["C", 0.1667, 0.1667, 0.2374], ["C", 0.3333, 0.5, 0.2374], ["C", 0.5, 0.8333, 0.2374], ["C", 0.5, 0.3333, 0.2374], ["C", 0.6667, 0.6667, 0.2374], ["C", 0.8333, 0.0, 0.2374], ["C", 0.6667, 0.1667, 0.2374], ["C", 0.8333, 0.5, 0.2374], ["C", 0.0, 0.8333, 0.2374], ["C", 0.0, 0.3333, 0.2374], ["H", 0.1667, 0.6667, 0.2612], ["H", 0.3333, 0.0, 0.2612], ["H", 0.1667, 0.1667, 0.2612], ["H", 0.3333, 0.5, 0.2612], ["H", 0.5, 0.8333, 0.2612], ["H", 0.5, 0.3333, 0.2612], ["H", 0.6667, 0.6667, 0.2612], ["H", 0.8333, 0.0, 0.2612], ["H", 0.6667, 0.1667, 0.2612], ["H", 0.8333, 0.5, 0.2612], ["H", 0.0, 0.8333, 0.2612], ["H", 0.0, 0.3333, 0.2612], ["O", 0.8229, 0.1566, 0.6431], ["Ta", 0.1665, 0.254, 0.7197], ["O", 0.7447, 0.5187, 0.6918], ["O", 0.0558, 0.2939, 0.751], ["O", 0.6684, 0.4085, 0.7972], ["N", 0.8398, 0.825, 0.9111], ["O", 0.5466, 0.5972, 0.7088], ["Al", 0.5117, 0.3556, 0.9376], ["N", 0.0013, 0.1752, 0.6916], ["Ta", 0.8908, 0.5089, 0.7182], ["N", 0.6858, 0.031, 0.6921], ["N", 0.8197, 0.6924, 0.9642], ["Al", 0.7221, 0.0015, 0.8849], ["O", 0.9607, 0.5251, 0.762], ["N", 0.0245, 0.515, 0.9619], ["N", 0.801, 0.6788, 0.8142], ["O", 0.5343, 0.7129, 0.9151], ["Al", 0.6775, 0.1726, 0.9417], ["O", 0.7366, 0.3275, 0.7447], ["Ta", 0.6049, 0.5067, 0.8218], ["Ta", 0.4933, 0.6258, 0.7493], ["O", 0.5846, 0.8612, 0.8604], ["O", 0.4854, 0.0311, 0.8192], ["Al", 0.5052, 0.8413, 0.9389], ["O", 0.9522, 0.9138, 0.7884], ["Al", 0.9932, 0.9889, 0.8899], ["O", 0.3451, 0.6983, 0.9629], ["O", 0.4996, 0.0201, 0.7442], ["Ta", 0.218, 0.3935, 0.8937], ["O", 0.9712, 0.6672, 0.9121], ["N", 0.065, 0.061, 0.7426], ["Al", 0.1807, 0.6574, 0.9412], ["O", 0.1163, 0.9172, 0.6942], ["O", 0.8275, 0.1899, 0.9646], ["O", 0.2092, 0.4341, 0.6991], ["O", 0.1907, 0.0161, 0.8251], ["O", 0.5577, 0.2155, 0.9133], ["O", 0.0713, 0.3351, 0.8608], ["O", 0.9947, 0.9916, 0.6432], ["O", 0.7153, 0.1451, 0.8613], ["Ta", 0.0425, 0.3789, 0.6754], ["Ta", 0.677, 0.1373, 0.7273], ["Al", 0.523, 0.6821, 0.8765], ["O", 0.6513, 0.3191, 0.9625], ["O", 0.5076, 0.032, 0.6448], ["O", 0.9669, 0.8243, 0.8631], ["Ta", 0.0021, 0.8217, 0.822], ["N", 0.1293, 0.3033, 0.9597], ["Al", 0.2103, 0.7241, 0.6712], ["O", 0.4566, 0.3052, 0.8374], ["O", 0.3496, 0.3454, 0.914], ["O", 0.1419, 0.3367, 0.6437], ["O", 0.1437, 0.8194, 0.6453], ["O", 0.846, 0.6874, 0.6439], ["Al", 0.19, 0.3983, 0.7789], ["Ta", 0.8283, 0.0082, 0.6736], ["O", 0.0859, 0.7146, 0.8118], ["O", 0.896, 0.6918, 0.7317], ["Ta", 0.3369, 0.0212, 0.9209], ["Al", 0.3533, 0.8557, 0.7332], ["O", 0.3292, 0.4118, 0.7529], ["Al", 0.6205, 0.9981, 0.8323], ["O", 0.6431, 0.0052, 0.9181], ["O", 0.398, 0.7203, 0.7379], ["O", 0.6388, 0.8161, 0.9636], ["N", 0.3447, 0.1711, 0.9562], ["O", 0.887, 0.0409, 0.8661], ["N", 0.1524, 0.986, 0.9121], ["Al", 0.6714, 0.177, 0.6641], ["O", 0.7941, 0.1002, 0.7513], ["Ta", 0.671, 0.629, 0.677], ["O", 0.8398, 0.3173, 0.6941], ["Ta", 0.3519, 0.0769, 0.6814], ["O", 0.0286, 0.0039, 0.9626], ["N", 0.0639, 0.5819, 0.6958], ["O", 0.0027, 0.4814, 0.6428], ["O", 0.517, 0.0096, 0.9624], ["N", 0.688, 0.7881, 0.7549], ["O", 0.1606, 0.5051, 0.9152], ["Al", 0.721, 0.2857, 0.8876], ["O", 0.6834, 0.3228, 0.6432], ["O", 0.3096, 0.6792, 0.6465], ["O", 0.7686, 0.451, 0.8699], ["O", 0.3283, 0.835, 0.9208], ["O", 0.8642, 0.3086, 0.8101], ["Ta", 0.9365, 0.2091, 0.8337], ["O", 0.0795, 0.1769, 0.9054], ["Al", 0.9875, 0.346, 0.9441], ["Ta", 0.8072, 0.6301, 0.8883], ["O", 0.6855, 0.8397, 0.6448], ["O", 0.8364, 0.8324, 0.6872], ["O", 0.6407, 0.6211, 0.8611], ["O", 0.3308, 0.8808, 0.6939], ["O", 0.3738, 0.0449, 0.8765], ["Ta", 0.9482, 0.0948, 0.7724], ["N", 0.189, 0.823, 0.7528], ["O", 0.5196, 0.5045, 0.9626], ["O", 0.1541, 0.819, 0.9623], ["O", 0.3263, 0.1462, 0.6449], ["N", 0.5292, 0.6012, 0.7971], ["Ta", 0.9764, 0.8176, 0.9394], ["O", 0.6566, 0.5289, 0.9167], ["O", 0.3547, 0.5331, 0.8681], ["N", 0.7685, 0.9997, 0.8089], ["O", 0.8356, 0.291, 0.916], ["O", 0.5379, 0.5234, 0.6458], ["N", 0.0748, 0.2287, 0.8036], ["Al", 0.9925, 0.8443, 0.6628], ["Ta", 0.7196, 0.7964, 0.7956], ["Al", 0.8075, 0.3875, 0.7825], ["O", 0.5452, 0.1778, 0.6931], ["Al", 0.655, 0.6774, 0.9408], ["O", 0.2213, 0.5681, 0.7856], ["Ta", 0.0573, 0.8736, 0.7352], ["Al", 0.1772, 0.18, 0.9402], ["O", 0.3018, 0.193, 0.7038], ["Ta", 0.3797, 0.1048, 0.8386], ["Al", 0.1289, 0.6579, 0.7783]]}, "structure_after_r2scan": {"lattice_angstrom": [[9.228, 5.328, 0.0], [-9.228, 5.328, 0.0], [0.0, 0.0, 45.073]], "sites_fractional": [["Si", 0.9987, 0.495, 0.6077], ["Si", 0.163, 0.8286, 0.6073], ["Si", 0.9998, 1.0, 0.6069], ["Si", 0.163, 0.3331, 0.6085], ["Si", 0.3294, 0.6683, 0.6108], ["Si", 0.3321, 0.1633, 0.6084], ["Si", 0.5043, 0.5013, 0.6094], ["Si", 0.6668, 0.8314, 0.6089], ["Si", 0.5, 0.0028, 0.609], ["Si", 0.6694, 0.3311, 0.6086], ["Si", 0.8341, 0.6667, 0.6073], ["Si", 0.8316, 0.1645, 0.606], ["C", 0.1646, 0.6642, 0.5942], ["C", 0.3308, 0.9966, 0.5946], ["C", 0.1675, 0.1676, 0.5949], ["C", 0.3346, 0.5015, 0.5967], ["C", 0.4992, 0.8332, 0.5962], ["C", 0.4999, 0.3318, 0.5957], ["C", 0.6672, 0.6663, 0.5941], ["C", 0.8326, 0.9982, 0.5939], ["C", 0.6659, 0.1647, 0.5932], ["C", 0.8337, 0.5, 0.5945], ["C", 0.0003, 0.8333, 0.5936], ["C", 0.9979, 0.3304, 0.593], ["Si", 0.1664, 0.6662, 0.5523], ["Si", 0.3329, 0.9991, 0.5523], ["Si", 0.167, 0.1671, 0.5524], ["Si", 0.3338, 0.5007, 0.5533], ["Si", 0.4997, 0.8332, 0.5531], ["Si", 0.4999, 0.3331, 0.5528], ["Si", 0.6665, 0.6665, 0.5523], ["Si", 0.8328, 0.9994, 0.5519], ["Si", 0.6664, 0.1661, 0.5519], ["Si", 0.8334, 0.4999, 0.5524], ["Si", 0.0001, 0.8331, 0.5518], ["Si", 0.9994, 0.3328, 0.5517], ["C", 0.1667, 0.5, 0.5383], ["C", 0.3333, 0.8333, 0.5383], ["C", 0.1667, 1.0, 0.5383], ["C", 0.3333, 0.3333, 0.5383], ["C", 0.5, 0.6667, 0.5383], ["C", 0.5, 0.1667, 0.5383], ["C", 0.6667, 0.5, 0.5383], ["C", 0.8333, 0.8333, 0.5383], ["C", 0.6667, 1.0, 0.5383], ["C", 0.8333, 0.3333, 0.5383], ["C", 0.0, 0.6667, 0.5383], ["C", 0.0, 0.1667, 0.5383], ["Si", 0.1667, 0.5, 0.4963], ["Si", 0.3333, 0.8333, 0.4963], ["Si", 0.1667, 1.0, 0.4963], ["Si", 0.3333, 0.3333, 0.4963], ["Si", 0.5, 0.6667, 0.4963], ["Si", 0.5, 0.1667, 0.4963], ["Si", 0.6667, 0.5, 0.4963], ["Si", 0.8333, 0.8333, 0.4963], ["Si", 0.6667, 1.0, 0.4963], ["Si", 0.8333, 0.3333, 0.4963], ["Si", 0.0, 0.6667, 0.4963], ["Si", 0.0, 0.1667, 0.4963], ["C", 0.1667, 0.6667, 0.4823], ["C", 0.3333, 0.0, 0.4823], ["C", 0.1667, 0.1667, 0.4823], ["C", 0.3333, 0.5, 0.4823], ["C", 0.5, 0.8333, 0.4823], ["C", 0.5, 0.3333, 0.4823], ["C", 0.6667, 0.6667, 0.4823], ["C", 0.8333, 0.0, 0.4823], ["C", 0.6667, 0.1667, 0.4823], ["C", 0.8333, 0.5, 0.4823], ["C", 0.0, 0.8333, 0.4823], ["C", 0.0, 0.3333, 0.4823], ["Si", 0.1667, 0.6667, 0.4404], ["Si", 0.3333, 0.0, 0.4404], ["Si", 0.1667, 0.1667, 0.4404], ["Si", 0.3333, 0.5, 0.4404], ["Si", 0.5, 0.8333, 0.4404], ["Si", 0.5, 0.3333, 0.4404], ["Si", 0.6667, 0.6667, 0.4404], ["Si", 0.8333, 0.0, 0.4404], ["Si", 0.6667, 0.1667, 0.4404], ["Si", 0.8333, 0.5, 0.4404], ["Si", 0.0, 0.8333, 0.4404], ["Si", 0.0, 0.3333, 0.4404], ["C", 1.0, 0.5, 0.4266], ["C", 0.1667, 0.8333, 0.4266], ["C", 0.0, 0.0, 0.4266], ["C", 0.1667, 0.3333, 0.4266], ["C", 0.3333, 0.6667, 0.4266], ["C", 0.3333, 0.1667, 0.4266], ["C", 0.5, 0.5, 0.4266], ["C", 0.6667, 0.8333, 0.4266], ["C", 0.5, 1.0, 0.4266], ["C", 0.6667, 0.3333, 0.4266], ["C", 0.8333, 0.6667, 0.4266], ["C", 0.8333, 0.1667, 0.4266], ["Si", 1.0, 0.5, 0.3846], ["Si", 0.1667, 0.8333, 0.3846], ["Si", 0.0, 0.0, 0.3846], ["Si", 0.1667, 0.3333, 0.3846], ["Si", 0.3333, 0.6667, 0.3846], ["Si", 0.3333, 0.1667, 0.3846], ["Si", 0.5, 0.5, 0.3846], ["Si", 0.6667, 0.8333, 0.3846], ["Si", 0.5, 1.0, 0.3846], ["Si", 0.6667, 0.3333, 0.3846], ["Si", 0.8333, 0.6667, 0.3846], ["Si", 0.8333, 0.1667, 0.3846], ["C", 0.1667, 0.6667, 0.3706], ["C", 0.3333, 0.0, 0.3706], ["C", 0.1667, 0.1667, 0.3706], ["C", 0.3333, 0.5, 0.3706], ["C", 0.5, 0.8333, 0.3706], ["C", 0.5, 0.3333, 0.3706], ["C", 0.6667, 0.6667, 0.3706], ["C", 0.8333, 0.0, 0.3706], ["C", 0.6667, 0.1667, 0.3706], ["C", 0.8333, 0.5, 0.3706], ["C", 0.0, 0.8333, 0.3706], ["C", 0.0, 0.3333, 0.3706], ["H", 0.1667, 0.6667, 0.3468], ["H", 0.3333, 0.0, 0.3468], ["H", 0.1667, 0.1667, 0.3468], ["H", 0.3333, 0.5, 0.3468], ["H", 0.5, 0.8333, 0.3468], ["H", 0.5, 0.3333, 0.3468], ["H", 0.6667, 0.6667, 0.3468], ["H", 0.8333, 0.0, 0.3468], ["H", 0.6667, 0.1667, 0.3468], ["H", 0.8333, 0.5, 0.3468], ["H", 0.0, 0.8333, 0.3468], ["H", 0.0, 0.3333, 0.3468], ["Si", 0.0038, 0.5038, 0.999], ["Si", 0.1653, 0.8301, 0.0001], ["Si", 0.0048, 0.0017, 0.9998], ["Si", 0.1594, 0.3289, 0.9967], ["Si", 0.335, 0.6696, 0.0001], ["Si", 0.3361, 0.1658, 0.9966], ["Si", 0.5004, 0.4994, 0.9998], ["Si", 0.6635, 0.8309, 0.0006], ["Si", 0.5022, 0.0013, 0.0002], ["Si", 0.666, 0.3335, 0.9995], ["Si", 0.8291, 0.6671, 0.0014], ["Si", 0.8338, 0.1708, 0.0012], ["C", 0.169, 0.6687, 0.0144], ["C", 0.3334, 0.9995, 0.0122], ["C", 0.1706, 0.1679, 0.0127], ["C", 0.3314, 0.499, 0.0117], ["C", 0.5008, 0.8354, 0.0144], ["C", 0.4988, 0.332, 0.0131], ["C", 0.6629, 0.6661, 0.0151], ["C", 0.8344, 0.0001, 0.0122], ["C", 0.6656, 0.1673, 0.0144], ["C", 0.8329, 0.5003, 0.0132], ["C", 0.0008, 0.8337, 0.0142], ["C", 0.0, 0.3348, 0.0143], ["Si", 0.1669, 0.6668, 0.0559], ["Si", 0.3331, 0.0001, 0.0552], ["Si", 0.1681, 0.1674, 0.0549], ["Si", 0.3323, 0.4993, 0.0548], ["Si", 0.4999, 0.8336, 0.056], ["Si", 0.4991, 0.3327, 0.0553], ["Si", 0.6654, 0.6662, 0.0563], ["Si", 0.8339, 1.0, 0.0554], ["Si", 0.6664, 0.167, 0.056], ["Si", 0.8331, 0.4995, 0.0554], ["Si", 0.0006, 0.8335, 0.0559], ["Si", 0.0005, 0.3339, 0.0556], ["C", 0.1667, 0.5, 0.0697], ["C", 0.3333, 0.8333, 0.0697], ["C", 0.1667, 1.0, 0.0697], ["C", 0.3333, 0.3333, 0.0697], ["C", 0.5, 0.6667, 0.0697], ["C", 0.5, 0.1667, 0.0697], ["C", 0.6667, 0.5, 0.0697], ["C", 0.8333, 0.8333, 0.0697], ["C", 0.6667, 1.0, 0.0697], ["C", 0.8333, 0.3333, 0.0697], ["C", 0.0, 0.6667, 0.0697], ["C", 0.0, 0.1667, 0.0697], ["Si", 0.1667, 0.5, 0.1117], ["Si", 0.3333, 0.8333, 0.1117], ["Si", 0.1667, 1.0, 0.1117], ["Si", 0.3333, 0.3333, 0.1117], ["Si", 0.5, 0.6667, 0.1117], ["Si", 0.5, 0.1667, 0.1117], ["Si", 0.6667, 0.5, 0.1117], ["Si", 0.8333, 0.8333, 0.1117], ["Si", 0.6667, 1.0, 0.1117], ["Si", 0.8333, 0.3333, 0.1117], ["Si", 0.0, 0.6667, 0.1117], ["Si", 0.0, 0.1667, 0.1117], ["C", 0.1667, 0.6667, 0.1257], ["C", 0.3333, 0.0, 0.1257], ["C", 0.1667, 0.1667, 0.1257], ["C", 0.3333, 0.5, 0.1257], ["C", 0.5, 0.8333, 0.1257], ["C", 0.5, 0.3333, 0.1257], ["C", 0.6667, 0.6667, 0.1257], ["C", 0.8333, 0.0, 0.1257], ["C", 0.6667, 0.1667, 0.1257], ["C", 0.8333, 0.5, 0.1257], ["C", 0.0, 0.8333, 0.1257], ["C", 0.0, 0.3333, 0.1257], ["Si", 0.1667, 0.6667, 0.1676], ["Si", 0.3333, 0.0, 0.1676], ["Si", 0.1667, 0.1667, 0.1676], ["Si", 0.3333, 0.5, 0.1676], ["Si", 0.5, 0.8333, 0.1676], ["Si", 0.5, 0.3333, 0.1676], ["Si", 0.6667, 0.6667, 0.1676], ["Si", 0.8333, 0.0, 0.1676], ["Si", 0.6667, 0.1667, 0.1676], ["Si", 0.8333, 0.5, 0.1676], ["Si", 0.0, 0.8333, 0.1676], ["Si", 0.0, 0.3333, 0.1676], ["C", 1.0, 0.5, 0.1814], ["C", 0.1667, 0.8333, 0.1814], ["C", 0.0, 0.0, 0.1814], ["C", 0.1667, 0.3333, 0.1814], ["C", 0.3333, 0.6667, 0.1814], ["C", 0.3333, 0.1667, 0.1814], ["C", 0.5, 0.5, 0.1814], ["C", 0.6667, 0.8333, 0.1814], ["C", 0.5, 1.0, 0.1814], ["C", 0.6667, 0.3333, 0.1814], ["C", 0.8333, 0.6667, 0.1814], ["C", 0.8333, 0.1667, 0.1814], ["Si", 1.0, 0.5, 0.2234], ["Si", 0.1667, 0.8333, 0.2234], ["Si", 0.0, 0.0, 0.2234], ["Si", 0.1667, 0.3333, 0.2234], ["Si", 0.3333, 0.6667, 0.2234], ["Si", 0.3333, 0.1667, 0.2234], ["Si", 0.5, 0.5, 0.2234], ["Si", 0.6667, 0.8333, 0.2234], ["Si", 0.5, 1.0, 0.2234], ["Si", 0.6667, 0.3333, 0.2234], ["Si", 0.8333, 0.6667, 0.2234], ["Si", 0.8333, 0.1667, 0.2234], ["C", 0.1667, 0.6667, 0.2374], ["C", 0.3333, 0.0, 0.2374], ["C", 0.1667, 0.1667, 0.2374], ["C", 0.3333, 0.5, 0.2374], ["C", 0.5, 0.8333, 0.2374], ["C", 0.5, 0.3333, 0.2374], ["C", 0.6667, 0.6667, 0.2374], ["C", 0.8333, 0.0, 0.2374], ["C", 0.6667, 0.1667, 0.2374], ["C", 0.8333, 0.5, 0.2374], ["C", 0.0, 0.8333, 0.2374], ["C", 0.0, 0.3333, 0.2374], ["H", 0.1667, 0.6667, 0.2612], ["H", 0.3333, 0.0, 0.2612], ["H", 0.1667, 0.1667, 0.2612], ["H", 0.3333, 0.5, 0.2612], ["H", 0.5, 0.8333, 0.2612], ["H", 0.5, 0.3333, 0.2612], ["H", 0.6667, 0.6667, 0.2612], ["H", 0.8333, 0.0, 0.2612], ["H", 0.6667, 0.1667, 0.2612], ["H", 0.8333, 0.5, 0.2612], ["H", 0.0, 0.8333, 0.2612], ["H", 0.0, 0.3333, 0.2612], ["O", 0.8215, 0.1545, 0.6436], ["Ta", 0.1649, 0.2466, 0.7203], ["O", 0.7465, 0.5192, 0.6923], ["O", 0.0546, 0.2859, 0.7514], ["O", 0.6674, 0.4037, 0.7977], ["N", 0.839, 0.8212, 0.9113], ["O", 0.5447, 0.5936, 0.7084], ["Al", 0.5117, 0.3514, 0.9385], ["N", 0.9984, 0.1681, 0.6921], ["Ta", 0.8891, 0.5042, 0.7187], ["N", 0.6847, 0.0281, 0.6926], ["N", 0.8187, 0.6885, 0.9643], ["Al", 0.7214, 0.994, 0.8855], ["O", 0.9582, 0.5181, 0.7625], ["N", 0.0261, 0.5137, 0.9621], ["N", 0.7978, 0.6745, 0.8153], ["O", 0.5331, 0.7079, 0.9154], ["Al", 0.676, 0.1685, 0.9422], ["O", 0.7335, 0.323, 0.745], ["Ta", 0.6025, 0.5002, 0.8225], ["Ta", 0.4916, 0.6201, 0.7488], ["O", 0.584, 0.8548, 0.861], ["O", 0.4853, 0.026, 0.8201], ["Al", 0.506, 0.8383, 0.9396], ["O", 0.9484, 0.9078, 0.789], ["Al", 0.994, 0.9831, 0.8899], ["O", 0.346, 0.6965, 0.9634], ["O", 0.4968, 0.0137, 0.7446], ["Ta", 0.22, 0.3895, 0.8953], ["O", 0.9685, 0.6602, 0.9123], ["N", 0.0635, 0.0549, 0.7437], ["Al", 0.1833, 0.6561, 0.9419], ["O", 0.1115, 0.9103, 0.6943], ["O", 0.8264, 0.189, 0.965], ["O", 0.2034, 0.4266, 0.6998], ["O", 0.188, 0.01, 0.8252], ["O", 0.5585, 0.209, 0.9138], ["O", 0.0679, 0.3325, 0.8619], ["O", 0.993, 0.9888, 0.6435], ["O", 0.7157, 0.1384, 0.8619], ["Ta", 0.0405, 0.372, 0.6755], ["Ta", 0.674, 0.1326, 0.7279], ["Al", 0.5193, 0.6745, 0.8769], ["O", 0.6489, 0.3149, 0.9629], ["O", 0.5052, 0.0296, 0.6451], ["O", 0.9677, 0.8188, 0.8631], ["Ta", 0.0024, 0.8169, 0.8221], ["N", 0.1272, 0.2988, 0.9596], ["Al", 0.2066, 0.7184, 0.6708], ["O", 0.4538, 0.3002, 0.8378], ["O", 0.3559, 0.3463, 0.9145], ["O", 0.1406, 0.3308, 0.6441], ["O", 0.144, 0.8187, 0.6454], ["O", 0.8458, 0.6851, 0.6442], ["Al", 0.1878, 0.3904, 0.7793], ["Ta", 0.8255, 0.004, 0.6738], ["O", 0.0814, 0.7047, 0.8125], ["O", 0.8932, 0.6863, 0.7334], ["Ta", 0.3355, 0.0172, 0.9216], ["Al", 0.3501, 0.8501, 0.7333], ["O", 0.3267, 0.4043, 0.7532], ["Al", 0.6192, 0.9915, 0.8328], ["O", 0.6445, 0.0008, 0.9187], ["O", 0.3957, 0.7159, 0.7387], ["O", 0.6379, 0.8117, 0.9641], ["N", 0.3434, 0.1677, 0.9566], ["O", 0.8873, 0.037, 0.8667], ["N", 0.1514, 0.9787, 0.9122], ["Al", 0.6694, 0.1739, 0.6643], ["O", 0.7908, 0.097, 0.7523], ["Ta", 0.6701, 0.6262, 0.6766], ["O", 0.8395, 0.314, 0.6948], ["Ta", 0.3508, 0.0704, 0.6809], ["O", 0.0284, 0.9996, 0.9628], ["N", 0.0629, 0.5802, 0.6967], ["O", 0.0071, 0.4832, 0.6436], ["O", 0.5173, 0.0062, 0.9628], ["N", 0.6844, 0.7807, 0.755], ["O", 0.1652, 0.5051, 0.9159], ["Al", 0.7195, 0.2794, 0.888], ["O", 0.6827, 0.3205, 0.6437], ["O", 0.3106, 0.6785, 0.6466], ["O", 0.7644, 0.444, 0.8704], ["O", 0.3286, 0.8315, 0.921], ["O", 0.86, 0.3034, 0.8111], ["Ta", 0.935, 0.2074, 0.8352], ["O", 0.0842, 0.1722, 0.9053], ["Al", 0.9859, 0.3435, 0.9446], ["Ta", 0.8067, 0.6242, 0.8887], ["O", 0.6822, 0.8325, 0.6453], ["O", 0.8343, 0.829, 0.688], ["O", 0.6363, 0.6133, 0.8618], ["O", 0.3273, 0.875, 0.694], ["O", 0.373, 0.0464, 0.8769], ["Ta", 0.945, 0.0892, 0.7736], ["N", 0.1859, 0.8178, 0.7534], ["O", 0.52, 0.5014, 0.9631], ["O", 0.1553, 0.8167, 0.9624], ["O", 0.3245, 0.1451, 0.6452], ["N", 0.5274, 0.5941, 0.7972], ["Ta", 0.9742, 0.8115, 0.94], ["O", 0.6582, 0.5259, 0.9175], ["O", 0.3515, 0.5253, 0.8685], ["N", 0.7677, 0.9923, 0.8095], ["O", 0.836, 0.2877, 0.9162], ["O", 0.5357, 0.5177, 0.6458], ["N", 0.0712, 0.2232, 0.8045], ["Al", 0.9912, 0.842, 0.6627], ["Ta", 0.7177, 0.7891, 0.7957], ["Al", 0.8053, 0.3813, 0.783], ["O", 0.543, 0.1727, 0.6936], ["Al", 0.6533, 0.6725, 0.9413], ["O", 0.2175, 0.5597, 0.7861], ["Ta", 0.0554, 0.8674, 0.7352], ["Al", 0.1739, 0.1727, 0.9411], ["O", 0.2991, 0.1811, 0.7051], ["Ta", 0.378, 0.0997, 0.8387], ["Al", 0.1261, 0.6508, 0.7788]]}, "definitions": "The barrier for holes is the channel's valence edge less the insulator's, and that for electrons is the insulator's conduction edge less the channel's. By our own rule, the glass's valence edge passes over one filled level for every 20 anions, which in oxides usually puts it 0.2 to 0.7 eV under the highest, and with nitrogen can put it further. Its conduction edge passes over up to as many empty levels that are spread over fewer than ten atoms.", "run_times": ["r²SCAN and HSE06 on the channel's crystal (8 atoms): 8 s on 16 vCPUs (Intel Xeon).", "melt, quench and vibrations of the glass with PET-MAD, 6 runs (107 atoms): 2,196 to 2,547 s each on 4 vCPUs (AMD EPYC).", "r²SCAN relaxation of the glass in the DFT code, 6 runs (107 atoms): 166 to 390 s each on 16 vCPUs (AMD EPYC, Intel Xeon).", "levels of the glass in the DFT code, once with HSE06 and twice with dielectric-dependent PBE0, 6 runs (107 atoms): 155 to 775 s each on 16 vCPUs (AMD EPYC, Intel Xeon).", "melt and quench of the insulator on the channel with PET-MAD, 10 runs (286 atoms): 1,105 to 1,803 s each on 16 vCPUs (AMD EPYC).", "r²SCAN relaxation of the stack in the DFT code, 10 runs (382 atoms): 246 to 665 s each on 16 vCPUs (Intel Xeon)."]}